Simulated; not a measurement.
{"subject": "Segregation of B to the coincidence interface of Ru(0001) with β-Si3N4(0001)", "series": ["Guests at the coincidence interface of Ru(0001) with β-Si3N4(0001), in which the guest changes", "B at the interfaces of Ru (hcp), in which the other material or the faces that meet changes"], "method": "Plane-wave PAW r²SCAN, at a cutoff of 510 eV, with no spin–orbit coupling, zero-point energy or entropy. The periodic cell has 318 sites and one guest for every 1.58 nm² of the interface, 13.5 Å from its images. Its size is fixed, and its second interface, whose atoms are held, is 12.5 Å away across the Ru. The learned potential PET-MAD proposed forms at the interface from 216 starts. r²SCAN relaxed 18 of those forms, mostly the likeliest to be lowest. The perfect crystal, in a cell of 96 sites, was searched likewise. The starts had the guest both on sites and in holes, and an atom that it replaces goes to the perfect crystal. A guest beside a vacancy wasn't tried, and a large one may lie lower there. Nor was it tried on the sites of the Si3N4 or inside that, where it may lie lower. Relaxations ran to 0.015 eV/Å, looser than the program's default, on 2 k-points with a Gaussian smearing of 0.25 eV. Each energy is a single point on 16 k-points, at a smearing of 0.15 eV, with a search for lower electronic states, extrapolated to no smearing. In those the program solves a few k-points and interpolates to the rest, which isn't its default, and the search's trials take a coarser mesh. The other cells' meshes are about as dense. The other methods are such single points on r²SCAN's lowest structures, scaled to their own volume of Ru: PBEsol (480 eV, lengths × 0.9954) and RPBE (480 eV, lengths × 1.0116). Neighbours are an element's atoms up to 1.25 times as far as its nearest. A segregation energy is a form's energy less that of the guest's lowest form in the perfect crystal, so a negative one means that the interface binds it. Whether the guest would dissolve or precipitate isn't tested.", "known_errors": "In our tests on 6 cases at interfaces, twice the area moved the lowest segregation energy by 0.04 eV on average (8% of the mean size, and at most 0.11 eV), and the change in the work of separation by 0.07 eV on average (8% of the mean size, and at most 0.18 eV). Harder searches on other potentials found a form over 0.05 eV lower, in the bulk or at the interface, in none of 20 random cases, and on the faces in 4 of 20. None of those tests had a compound wire or SiO2. ", "lab_check": "Too few measurements could be compared to pass or fail our segregation energies at interfaces. Against the only one, a loosely measured enthalpy at Al's interface with Al₂O₃, r²SCAN bound the guest too weakly, by 57% of the measured size.", "clean_interface": {"method": "r²SCAN", "surface_cells_of_wire_and_partner": [25, 3], "angle_between_their_shortest_lattice_vectors_deg": 30.0, "wire_strain_percent": 0, "partner_principal_strains_percent": [2.6, 2.6], "wire_thickness_A": 12.5, "partner_thickness_A": 12.0, "wire_atoms_in_a_full_layer": 25, "wire_atoms_added_at_the_interface": 0, "wires_outer_layers": [{"atoms": 25, "spacing_from_the_partners_first_layer_A": 2.01}], "pairs_across_the_interface": {"Ru-N": {"shortest_A": 2.09, "within_2.6_A": {"pairs_per_nm2": 11.4, "mean_A": 2.26}}, "Ru-Si": {"shortest_A": 2.3, "within_3.08_A": {"pairs_per_nm2": 17.1, "mean_A": 2.69}}}, "work_of_separation_J_m2": 2.63, "work_of_parting_one_layer_within_the_wire_J_m2": 5.14, "found_by": "learned potentials' searches over translations and the number of the wire's atoms, with the lowest forms relaxed in r²SCAN. The orientation and termination were chosen, and the interface was kept sharp."}, "in_the_perfect_crystal": [{"form": "interstitial", "r²SCAN": {"nearest_site_of_the_clean_cell_A": 1.89, "guest_to_neighbours_A": {"Ru": [2.02, 2.02, 2.02, 2.02, 2.02, 2.02]}, "guest_Voronoi_volume_A3": 8.2, "largest_move_of_the_host_A": 0.13, "guest_Bader_charge_e": -0.12}}, {"form": "in place of Ru", "r²SCAN": {"site_without_the_guest": {"neighbours": "12 Ru at a mean 2.67 Å", "Voronoi_volume_A3": 13.5}, "guest_off_that_site_A": 0.63, "guest_to_neighbours_A": {"Ru": [2.19, 2.2, 2.45, 2.46, 2.48, 2.48]}, "guest_Voronoi_volume_A3": 12.8, "largest_move_of_the_host_A": 0.06, "guest_Bader_charge_e": -0.16, "above_the_lowest_eV": 1.07}}], "at_the_interface": [{"form": "interstitial, 0.2 Å from the plane, towards the Si3N4", "such_places_per_nm2": 1.89, "r²SCAN": {"nearest_site_of_the_clean_cell_A": 1.25, "guest_to_neighbours_A": {"N": [1.43]}, "guest_Voronoi_volume_A3": 10.9, "largest_move_of_the_host_A": 0.29, "guest_Bader_charge_e": 0.79, "segregation_energy_eV": -1.84}}, {"form": "interstitial, 0.4 Å from the plane, towards the Si3N4", "such_places_per_nm2": 0.63, "r²SCAN": {"nearest_site_of_the_clean_cell_A": 1.85, "guest_to_neighbours_A": {"N": [1.55], "Ru": [2.1, 2.1, 2.1]}, "guest_Voronoi_volume_A3": 10.8, "largest_move_of_the_host_A": 0.3, "guest_Bader_charge_e": 0.68, "segregation_energy_eV": -1.64}}, {"form": "interstitial, 0.2 Å from the plane, towards the Si3N4", "such_places_per_nm2": 1.89, "r²SCAN": {"nearest_site_of_the_clean_cell_A": 1.37, "guest_to_neighbours_A": {"N": [1.43]}, "guest_Voronoi_volume_A3": 10.2, "largest_move_of_the_host_A": 0.19, "guest_Bader_charge_e": 0.86, "segregation_energy_eV": -1.51}}, {"form": "interstitial, 0.4 Å from the plane, towards the Si3N4", "such_places_per_nm2": 1.89, "r²SCAN": {"nearest_site_of_the_clean_cell_A": 1.71, "guest_to_neighbours_A": {"N": [1.45], "Ru": [1.98, 2.08, 2.19]}, "guest_Voronoi_volume_A3": 11.5, "largest_move_of_the_host_A": 0.38, "guest_Bader_charge_e": 0.78, "segregation_energy_eV": -1.29}}, {"form": "interstitial, 0.7 Å from the plane, towards the Si3N4", "such_places_per_nm2": 1.89, "r²SCAN": {"nearest_site_of_the_clean_cell_A": 1.64, "guest_to_neighbours_A": {"N": [1.52, 1.72], "Ru": [2.07, 2.21]}, "guest_Voronoi_volume_A3": 9.5, "largest_move_of_the_host_A": 0.24, "guest_Bader_charge_e": 1.08, "segregation_energy_eV": -1.27}}, {"form": "interstitial, 0.5 Å from the plane, towards the Si3N4", "such_places_per_nm2": 0.63, "r²SCAN": {"nearest_site_of_the_clean_cell_A": 1.77, "guest_to_neighbours_A": {"N": [1.52]}, "guest_Voronoi_volume_A3": 10.3, "largest_move_of_the_host_A": 0.25, "guest_Bader_charge_e": 0.71, "segregation_energy_eV": -1.27}}, {"form": "interstitial, 0.3 Å from the plane, towards the Si3N4", "such_places_per_nm2": 1.89, "r²SCAN": {"nearest_site_of_the_clean_cell_A": 1.14, "guest_to_neighbours_A": {"N": [1.41]}, "guest_Voronoi_volume_A3": 10.0, "largest_move_of_the_host_A": 0.34, "guest_Bader_charge_e": 0.86, "segregation_energy_eV": -0.98}}, {"form": "interstitial, 0.7 Å from the plane, towards the Si3N4", "such_places_per_nm2": 1.89, "r²SCAN": {"nearest_site_of_the_clean_cell_A": 1.42, "guest_to_neighbours_A": {"N": [1.48, 1.52]}, "guest_Voronoi_volume_A3": 8.6, "largest_move_of_the_host_A": 1.12, "guest_Bader_charge_e": 1.34, "segregation_energy_eV": -0.83}}, {"form": "in place of Ru, 1.0 Å from the plane", "such_places_per_nm2": 0.63, "r²SCAN": {"site_without_the_guest": {"neighbours": "9 Ru at a mean 2.62 Å and 4 N at a mean 3.22 Å", "Voronoi_volume_A3": 15.0}, "guest_off_that_site_A": 0.5, "guest_to_neighbours_A": {"Ru": [2.18, 2.19, 2.21, 2.55, 2.6, 2.61]}, "guest_Voronoi_volume_A3": 13.6, "largest_move_of_the_host_A": 0.1, "guest_Bader_charge_e": -0.2, "segregation_energy_eV": -0.74}}, {"form": "in place of Ru, on the plane (the tightest site)", "such_places_per_nm2": 1.89, "r²SCAN": {"site_without_the_guest": {"neighbours": "1 N at a mean 2.09 Å, 1 Si at a mean 2.44 Å and 9 Ru at a mean 2.68 Å", "Voronoi_volume_A3": 12.8}, "guest_off_that_site_A": 1.36, "guest_to_neighbours_A": {"N": [1.4]}, "guest_Voronoi_volume_A3": 12.7, "largest_move_of_the_host_A": 0.13, "guest_Bader_charge_e": 0.93, "segregation_energy_eV": -0.68}}, {"form": "interstitial, 1.8 Å from the plane", "such_places_per_nm2": 1.89, "r²SCAN": {"nearest_site_of_the_clean_cell_A": 1.81, "guest_to_neighbours_A": {"Ru": [2.0, 2.01, 2.02, 2.07, 2.07, 2.09]}, "guest_Voronoi_volume_A3": 8.5, "largest_move_of_the_host_A": 0.22, "guest_Bader_charge_e": -0.09, "segregation_energy_eV": -0.62}}, {"form": "interstitial, 1.6 Å from the plane", "such_places_per_nm2": 1.89, "r²SCAN": {"nearest_site_of_the_clean_cell_A": 0.87, "guest_to_neighbours_A": {"Ru": [1.95, 2.0, 2.16, 2.23, 2.37]}, "guest_Voronoi_volume_A3": 10.3, "largest_move_of_the_host_A": 1.11, "guest_Bader_charge_e": 0.1, "segregation_energy_eV": -0.6}}, {"form": "interstitial, 1.8 Å from the plane", "such_places_per_nm2": 1.89, "r²SCAN": {"nearest_site_of_the_clean_cell_A": 0.93, "guest_to_neighbours_A": {"Ru": [1.92, 2.02, 2.08, 2.25]}, "guest_Voronoi_volume_A3": 10.0, "largest_move_of_the_host_A": 1.01, "guest_Bader_charge_e": 0.19, "segregation_energy_eV": -0.5}}, {"form": "interstitial, 1.7 Å from the plane", "such_places_per_nm2": 1.89, "r²SCAN": {"nearest_site_of_the_clean_cell_A": 1.06, "guest_to_neighbours_A": {"Ru": [1.92, 2.03, 2.09, 2.16, 2.19]}, "guest_Voronoi_volume_A3": 9.5, "largest_move_of_the_host_A": 0.87, "guest_Bader_charge_e": 0.18, "segregation_energy_eV": -0.47}}, {"form": "interstitial, 0.4 Å from the plane, towards the Si3N4", "such_places_per_nm2": 1.89, "r²SCAN": {"nearest_site_of_the_clean_cell_A": 1.77, "guest_to_neighbours_A": {"N": [1.45]}, "guest_Voronoi_volume_A3": 11.3, "largest_move_of_the_host_A": 0.52, "guest_Bader_charge_e": 0.8, "segregation_energy_eV": -0.38}}, {"form": "interstitial, 0.2 Å from the plane, towards the Si3N4", "such_places_per_nm2": 1.89, "r²SCAN": {"nearest_site_of_the_clean_cell_A": 1.62, "guest_to_neighbours_A": {"N": [1.45], "Ru": [1.94, 2.05, 2.26]}, "guest_Voronoi_volume_A3": 9.1, "largest_move_of_the_host_A": 0.52, "guest_Bader_charge_e": 0.72, "segregation_energy_eV": -0.37}}, {"form": "near a site of Ru, whose atom it has pushed into a hole, 1.5 Å from the plane", "such_places_per_nm2": 0.63, "r²SCAN": {"site_without_the_guest": {"neighbours": "9 Ru at a mean 2.62 Å and 4 N at a mean 3.22 Å", "Voronoi_volume_A3": 15.0}, "guest_off_that_site_A": 0.75, "guest_to_neighbours_A": {"Ru": [1.97, 2.05, 2.19, 2.24, 2.32, 2.41]}, "guest_Voronoi_volume_A3": 10.2, "largest_move_of_the_host_but_for_the_pushed_atom_A": 0.28, "guest_Bader_charge_e": 0.04, "segregation_energy_eV": -0.29}}], "lowest_form": {"segregation_energy_eV": {"r²SCAN": -1.84, "PBEsol": -1.79, "RPBE": -1.67}, "agreement": "The methods agree on the sign. In r²SCAN, PBEsol and RPBE the interface binds the guest. They span 0.17 eV, or 9% of the largest."}, "cohesion": {"method": "The cell is parted between its two materials by 13 Å of vacuum, with a dipole correction, and relaxed. The change in the work of separation is the guest's energy on the faces less that in its lowest form at the interface (Rice and Wang's measure), so a positive one strengthens it and a negative one embrittles it. This is ideal brittle parting, with no plasticity, and it matters only as far as the guest gathers there. r²SCAN relaxed 10 of the potential's forms on the faces. The two materials stay joined at the cell's second interface.", "lab_check": "This sort missed its lab check, of the sign of a guest's effect on adhesion. With the guest in the lowest form that counted on either face, r²SCAN (in some cases r²SCAN+rVV10) had the right sign in 12 of 13 cases where it lowers a measured adhesion, and in 6 of 11 where it raises one (3 of 11 before we found values on oxides' faces unsound, and stopped counting them). With the guest kept on the wire's face those were 9 of 13 and 9 of 11. Most of the measurements are loose, and a bare face can be far more reactive than a real one.", "doubts": ["Some of these results are doubtful; see the notes after them."], "with_the_guest_on_the_face_of_the_wire": {"form": "added, 1.2 Å beyond the outermost plane of the face of Ru", "r²SCAN": {"guest_to_neighbours_A": {"Ru": [2.0, 2.01, 2.01]}, "largest_move_of_the_host_A": 0.14, "guest_Bader_charge_e": 0.03, "change_in_work_function_eV": 0.09, "segregation_energy_eV": -1.22}, "change_in_work_of_separation_eV_per_guest": {"r²SCAN": 0.62, "PBEsol": 0.63, "RPBE": 0.69}, "at_this_coverage": {"r²SCAN": {"J_m2": 0.06, "percent_of_the_clean_work": 2.4}}, "agreement": "The methods agree on the sign. In r²SCAN, PBEsol and RPBE it raises the work of this parting, which may not be the easiest. They span 0.07 eV, or 10% of the largest."}, "with_the_guest_on_the_face_of_the_other_material": {"form": "added, 0.4 Å beyond the outermost plane of the face of Si3N4", "r²SCAN": {"guest_to_neighbours_A": {"N": [1.28]}, "largest_move_of_the_host_A": 1.18, "guest_Bader_charge_e": 0.71, "change_in_work_function_eV": -0.08, "segregation_energy_eV": -1.29}, "change_in_work_of_separation_eV_per_guest": {"r²SCAN": 0.55, "PBEsol": 0.74, "RPBE": 0.6}, "at_this_coverage": {"r²SCAN": {"J_m2": 0.06, "percent_of_the_clean_work": 2.1}}, "agreement": "The methods agree on the sign. In r²SCAN, PBEsol and RPBE it raises the work of this parting, which may not be the easiest. They span 0.19 eV, or 26% of the largest."}, "notes_on_the_results": {"doubts": ["A form on the faces that relaxed about 0.1 eV lower isn't counted, since in it the guest has sunk into the other material, or displaced one of its atoms.", "So its faces are metastable, and the value of a guest that disturbs them is unsure by up to about 0.7 eV.", "The bare Si3N4 is rough and soft. "]}}, "structure": {"about": "The lowest form at the interface, relaxed in r²SCAN, in Å, from the guest outwards. The interface is normal to z.", "cell": [[13.522, 0.0, 0.0], [-6.761, 11.71, 0.0], [0.0, 0.0, 24.551]], "atoms": "B 0.00 0.00 0.00; N -0.65 0.86 0.95; Ru 1.28 0.88 -1.29; Ru -0.15 -1.55 -1.31; Ru -1.52 0.83 -1.25; Si 0.52 2.18 0.79; Si 0.08 -2.28 0.84; Si -1.22 0.05 2.34; N -0.42 -1.50 2.32; Ru 2.54 -1.63 -1.13; N 1.81 -2.58 0.75; Ru -0.12 0.03 -3.38; Ru -0.18 3.20 -1.28; Ru -2.82 -1.65 -1.19; N 1.49 2.28 2.22; N -2.93 -0.10 2.16; N -0.56 3.62 0.85; N -0.62 0.97 3.69; N -0.73 -3.88 0.88; Ru 3.83 0.81 -1.22; N 3.85 1.25 0.83; Ru 2.57 -0.06 -3.31; N -3.21 -2.60 0.73; Ru 1.23 2.36 -3.35; Ru 1.26 -2.38 -3.33; Ru 2.62 3.14 -1.28; Ru 1.34 -3.93 -1.10; Ru -2.82 -0.04 -3.27; Ru -1.46 2.30 -3.35; Ru -1.33 -3.91 -1.27; Si -2.37 3.55 0.79; Ru -1.48 -2.36 -3.33; Si 0.46 2.38 3.63; Si 0.13 -2.38 3.69; Ru -2.84 3.06 -1.40; Si 2.86 -2.58 2.14; Ru -4.24 0.76 -1.19; Si 3.26 2.18 2.13; Si -3.63 -1.71 2.16; N -2.85 2.75 2.26; Si 4.52 -0.32 0.84; Si -3.90 1.37 2.16; N 3.92 -1.18 2.23; N 1.89 -2.54 3.62; Si -2.49 -4.16 0.81; N -4.86 1.50 0.74; Si -1.09 0.11 5.11; N -0.58 3.82 3.62; Si 0.45 -5.25 0.84; N -0.35 -1.50 5.12; N 3.71 1.35 3.63; Si 0.02 5.33 0.84; N -3.09 -2.57 3.61; N -0.60 -3.99 3.64; N 1.73 5.20 0.82; Ru 5.23 -1.67 -1.14; Ru 3.92 -2.37 -3.24; Ru 3.93 2.31 -3.30; Ru 1.24 0.76 -5.45; Ru -0.11 -1.59 -5.42; Si -2.34 3.65 3.65; Ru 3.94 -3.93 -1.24; Ru -1.48 0.74 -5.46; Si 4.40 -0.26 3.65; Ru -0.12 4.72 -3.29; Ru -0.06 -4.75 -3.28; Ru -4.15 -3.84 -1.16; N 1.45 2.38 5.06; Ru 1.36 5.50 -1.21; N -2.85 -0.08 5.05; Ru -4.11 -2.38 -3.34; Ru -1.52 5.52 -1.09; Ru -4.21 2.26 -3.35; N 3.91 3.83 2.07; Ru -5.47 -1.58 -1.38; N 3.92 -3.98 2.03; N -5.34 -1.53 2.25; N 1.49 -5.36 2.23; Si -2.36 -4.18 3.63; N -2.97 5.21 0.74; Ru 5.24 -0.06 -3.30; Ru 2.60 -1.61 -5.43; N -4.89 1.38 3.62; N -2.93 -5.05 2.22; Ru -0.12 3.11 -5.46; Ru 2.60 4.68 -3.29; Ru 2.58 -4.75 -3.23; Si 2.82 5.22 2.13; Ru -2.81 -1.58 -5.46; Ru -5.46 3.01 -1.18; N 6.29 -0.01 0.86; Si 2.88 -2.55 5.06; Si 3.21 2.22 5.05; Ru -2.81 -4.72 -3.28; Si -3.57 -1.69 5.04; Ru -2.83 4.68 -3.34; Ru -5.51 -0.03 -3.35; N -2.86 2.80 5.09; N 3.90 -1.11 5.09; Si -3.89 1.36 5.05; Si 0.46 -5.41 3.65; Si 0.12 5.45 3.65; N -0.57 0.98 6.51; N 1.87 5.25 3.62; Ru 3.93 0.74 -5.42; Ru 2.60 3.10 -5.43; Si 3.23 -5.59 2.13; Ru 1.25 -3.95 -5.40; Si -6.57 1.65 0.82; N 6.17 -2.87 0.72; Ru -2.83 3.09 -5.42; Ru -1.46 -3.95 -5.42; Ru -4.11 5.38 -1.13; Ru -4.16 0.73 -5.45; Si 0.46 2.42 6.50; Si 0.13 -2.36 6.55; Ru -6.93 0.63 -1.28; N -3.08 5.26 3.61; Si 5.66 -3.78 2.12; N 6.16 -0.06 3.62; N 1.89 -2.52 6.50; N 3.92 3.83 5.04; Si 7.28 -1.51 0.78; N 3.92 -3.97 5.03; N -5.33 -1.51 5.08; N 1.45 -5.42 5.09; N 3.68 1.35 6.49; Ru -0.11 -0.04 -7.60; N -0.59 3.84 6.54; N -3.08 -2.55 6.48; N -0.58 -3.97 6.55; N -2.86 -5.02 5.07; Ru 5.28 -1.61 -5.41; N 6.16 -2.95 3.60; Si -6.65 1.56 3.63; Ru 6.66 -3.85 -1.15; Ru 1.24 5.45 -5.41; Ru 3.94 -3.94 -5.45; Ru 6.63 -2.39 -3.33; Ru 5.32 -4.70 -3.23; Ru -1.46 5.45 -5.41; Si 2.87 5.26 5.05; Si -2.34 3.65 6.53; N -7.12 2.49 2.22; Ru -5.50 4.62 -3.24; Si 4.42 -0.25 6.54; Ru -4.16 -3.94 -5.43; Ru -5.52 -1.60 -5.42; Ru -6.89 2.31 -3.29; Ru 2.59 -0.04 -7.57; Si -1.08 0.12 7.93; Ru 1.21 2.29 -7.58; Ru 1.23 -2.38 -7.58; Ru -1.46 2.30 -7.57; Si -2.34 -4.16 6.50; Ru -1.48 -2.40 -7.57; Ru -2.82 -0.04 -7.59; N -0.36 -1.49 7.99; Si 3.20 -5.59 5.05; Si 7.18 -1.50 3.65; N -4.87 1.39 6.48; Ru -5.53 3.08 -5.43; N 1.45 2.42 7.93; N -2.84 -0.06 7.93; Si 5.67 -3.79 5.05; Si 0.46 -5.40 6.54; Si 0.13 5.46 6.54; N 1.89 5.29 6.49; N 6.33 -5.41 2.22; Ru -4.18 5.44 -5.40; Ru -6.87 5.29 -1.21; Ru -6.89 0.75 -5.42; Si 2.89 -2.53 7.93; Si 3.20 2.23 7.92; Si -3.55 -1.67 7.90; Ru 3.95 2.29 -7.57; Ru 3.94 -2.37 -7.57; Ru -0.12 4.64 -7.57; N -3.07 5.26 6.49; Si -3.87 1.37 7.91; Ru -0.13 -4.73 -7.56; N -2.84 2.80 7.98; Ru -8.29 3.10 -1.24; N -7.32 5.06 0.83; N 3.92 -1.10 7.98; Ru -4.19 2.30 -7.59; Ru -4.17 -2.39 -7.59; N 6.17 -0.07 6.54; N -7.12 2.42 5.07; Si -7.86 4.09 2.13; Ru 5.30 -0.03 -7.57; Ru 2.57 4.65 -7.57; Ru 2.57 -4.73 -7.57; Ru -2.83 4.64 -7.59; Ru -2.82 -4.70 -7.57; Ru -5.53 -0.03 -7.58; N -0.58 1.03 9.31; Si -6.64 1.55 6.50; Ru 6.64 -3.94 -5.41; N 6.19 -2.93 6.49; N -7.35 4.89 3.62; N 3.93 3.85 7.95; N -5.31 -1.49 7.97; N 3.93 -3.96 7.95; Si 0.46 2.46 9.39; Si 0.12 -2.34 9.45; N 1.46 -5.40 7.98; Ru -0.14 -1.62 -9.65; N -2.83 -5.00 7.93; N 6.41 -5.40 5.09; Ru 8.01 -4.68 -3.25; Ru 1.25 0.73 -9.73; N 1.85 -2.53 9.33; Si 7.21 -1.49 6.53; Ru -1.44 0.75 -9.74; Si 2.89 5.28 7.92; Ru -8.22 4.65 -3.28; N -3.02 -2.54 9.31; N 3.72 1.35 9.33; Si -7.85 4.03 5.05; Ru 2.56 -1.61 -9.72; Si 3.21 -5.58 7.92; Ru -0.12 3.05 -9.76; Ru -6.86 5.42 -5.40; Ru -2.83 -1.65 -9.74; N -0.58 3.88 9.52; Ru -8.23 3.09 -5.41; N -0.55 -3.96 9.52; Ru 6.65 -2.39 -7.58; Ru 5.30 -4.73 -7.57; Si -2.32 3.64 9.45; Ru 2.58 3.05 -9.63; Si 4.40 -0.26 9.46; Si 5.69 -3.77 7.93; Ru -5.53 4.65 -7.57; Ru -6.86 2.29 -7.57; Ru 3.94 0.71 -9.71; Ru -2.81 3.06 -9.65; Ru 1.19 -3.91 -9.69; Si -2.30 -4.16 9.39; N -4.89 1.36 9.31; Ru -1.50 -3.93 -9.76; Ru -4.21 0.76 -9.74; Si -1.08 0.22 10.74; N 1.87 5.28 9.33; Si 0.49 -5.40 9.46; N -7.12 2.41 7.93; N -7.33 4.87 6.49; Si 0.14 5.50 9.46; N -0.43 -1.45 10.89; Ru -9.55 5.40 -1.22; N -2.83 -0.05 10.69; N 1.50 2.40 10.71; N -3.02 5.24 9.33; Ru 3.94 -3.95 -9.67; Ru -1.48 5.37 -9.69; Ru 5.34 -1.59 -9.69; Ru 1.21 5.43 -9.71; Ru -5.53 -1.58 -9.65; Ru -4.19 -3.96 -9.73; N 6.17 -0.07 9.52; Si 3.18 2.22 10.72; Si -3.47 -1.70 10.74; Si 2.76 -2.52 10.79; Si -3.94 1.33 10.74; N 3.72 -1.04 10.88; N 6.20 -2.86 9.33; N 6.41 -5.38 7.98; N -2.82 2.72 10.89; Si -6.65 1.54 9.39; Ru -5.54 3.09 -9.73; Ru -0.04 -0.08 -11.79; Si -7.83 4.03 7.92; Ru -4.16 5.40 -9.71; Ru -6.85 0.75 -9.76; Ru 7.99 -4.73 -7.57; Si 7.24 -1.46 9.45; Ru -2.83 -0.05 -11.70; N 3.93 3.85 10.72; N 3.93 -3.96 10.72; Ru 1.25 2.29 -11.81; Ru -8.23 4.66 -7.57; Ru 2.67 -0.10 -11.83; Ru 1.24 -2.39 -11.85; N -5.24 -1.43 10.89; N -2.87 -5.03 10.71; Ru -1.51 2.30 -11.87; Ru -1.45 -2.37 -11.87; Ru -9.57 5.44 -5.41; Si 2.89 5.32 10.72; N 1.51 -5.60 10.88; Ru 6.65 -3.93 -9.72; Ru 3.95 2.25 -11.65; Ru 4.01 -2.38 -11.67; Si 3.28 -5.69 10.79; Ru -0.14 4.61 -11.76; Ru -0.13 -4.72 -11.76; Ru -4.20 2.38 -11.79; Si 5.76 -3.66 10.79; Ru -4.25 -2.45 -11.79; Ru 2.53 4.64 -11.65; Ru 2.53 -4.68 -11.67; N -7.32 4.92 9.33; Ru 5.31 -0.05 -11.76; Ru -8.20 3.09 -9.63; Ru -2.84 4.64 -11.85; Ru -2.84 -4.75 -11.81; Ru -6.87 5.43 -9.71; N -7.12 2.47 10.71; Ru -5.53 -0.09 -11.87; Ru 5.26 -4.81 -11.67; N 6.56 -5.23 10.88; Ru 6.63 -2.41 -11.85; Si -7.80 4.02 10.72; Ru -6.89 2.31 -11.81; Ru -5.54 4.74 -11.83; Ru -9.60 5.44 -9.63; Ru -8.21 4.67 -11.65; Ru 7.90 -4.79 -11.83"}, "run_times": ["relaxations with the learned potential PET-MAD, which propose the guest's sites, 4 runs (96 to 318 atoms): 93 to 3,501 s each on 16 vCPUs (AMD EPYC).", "r²SCAN relaxation, 3 runs (96 to 97 atoms): 80 to 240 s each on 8 vCPUs (AMD EPYC).", "r²SCAN single point, with a search for lower electronic states, in the DFT code, 3 runs (96 to 97 atoms): 664 to 1,044 s each on 8 vCPUs (AMD EPYC, Intel Xeon).", "PBEsol stresses of the perfect crystal, for its lattice, in the DFT code (2 atoms): 13 s on 16 vCPUs (AMD EPYC).", "PBEsol single point, with a search for lower electronic states, in the DFT code, 2 runs (96 to 97 atoms): 485 to 578 s each on 8 vCPUs (AMD EPYC).", "RPBE stresses of the perfect crystal, for its lattice, in the DFT code (2 atoms): 13 s on 16 vCPUs (AMD EPYC).", "RPBE single point, with a search for lower electronic states, in the DFT code, 2 runs (96 to 97 atoms): 581 to 588 s each on 8 vCPUs (AMD EPYC).", "r²SCAN relaxation (318 atoms): 439 s on 16 vCPUs (Intel Xeon).", "r²SCAN relaxation, 43 runs (317 to 319 atoms): 18 to 43 s each on one H100.", "r²SCAN single point, with a search for lower electronic states, in the DFT code, 2 runs (318 atoms): 98 to 161 s each on one H200.", "r²SCAN single point, with a search for lower electronic states, in the DFT code, 19 runs (318 to 319 atoms): 102 to 243 s each on one H100.", "PBEsol single point, with a search for lower electronic states, in the DFT code, 3 runs (319 atoms): 54 to 88 s each on one H100.", "PBEsol single point, with a search for lower electronic states, in the DFT code, 2 runs (318 atoms): 62 to 79 s each on one H200.", "RPBE single point, with a search for lower electronic states, in the DFT code, 3 runs (319 atoms): 65 to 88 s each on one H100.", "RPBE single point, with a search for lower electronic states, in the DFT code, 2 runs (318 atoms): 68 to 84 s each on one H200.", "r²SCAN relaxation (318 atoms): 30 s on one H200.", "r²SCAN relaxation (317 atoms): 533 s on 32 vCPUs (Intel Xeon)."]}